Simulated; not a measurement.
{"formula": "Cu2InBSe4", "space_group": "I-4", "property": "point defect", "of": {"defect": "Se on In's site"}, "method": {"name": "HSE06 supercell at one k-point, with the atoms held where r²SCAN left them after a search in PBEsol, and corrected for its size", "program": "VASP 6.6.1, with our DFT code for the band gap and the permittivities, our DFT code for the step to the valence-band top, and pydefect 0.10.1 for the correction", "known_error": "This sort of defect wasn't checked systematically, but donors' levels deeper than 0.1 eV were 0.3 eV from measured ones on average, and anion vacancies' 0.5 eV. Any check of this hybrid's levels against measurement, here or in the notes, used r²SCAN's step from the supercell's highest filled level to the valence-band top. None was repeated with the hybrid's own step, which is used here. That step is calculated in our DFT code, and is taken to be the same in VASP."}, "notes": ["Only the nearest neighbours are listed, so longer bonds may be left out.", "The remaining notes are on the crystal's structure and ground state.", "r²SCAN puts Cu's and Ag's filled d levels too high, so such a compound's gap is typically 0.6 to 1.1 eV too narrow, and can close."], "caution": "Some of these results are doubtful; see the notes after them.", "structure": {"cell": {"a": 5.515, "c": 10.827}, "sites": [["Cu", "2a", 0, 0, 0], ["Cu", "2c", 0, 0.5, 0.25], ["In", "2b", 0, 0, 0.5], ["B", "2d", 0, 0.5, 0.75], ["Se", "8g", 0.2059, 0.2615, 0.8579]], "relaxed_in": "r²SCAN", "starting_structure": "a calculated one from the Open Quantum Materials Database"}, "values": {"host_band_gap_eV": 1.72, "stable_charges": [1, 0, -1, -2, -3], "transition_levels": [{"charges": "+1/0", "above_valence_band_eV": 0.17, "below_conduction_band_eV": 1.54}, {"charges": "0/-1", "above_valence_band_eV": 1.01, "below_conduction_band_eV": 0.7}, {"charges": "-1/-2", "above_valence_band_eV": 1.12, "below_conduction_band_eV": 0.59}, {"charges": "-2/-3", "above_valence_band_eV": 1.58, "below_conduction_band_eV": 0.13}]}, "ground_state": {"method": "r²SCAN", "program": "our DFT code", "energy_above_hull_meV_per_atom": 51, "magnetic_order": "none"}, "notes_on_the_results": {"notes": ["Charges from +3 to −3 were calculated, in a supercell of 48 atoms whose images lie 10.3 Å apart. There, at one mean-value k-point, away from Γ, VASP relaxed 28 defect structures with PBEsol, and then, with r²SCAN, the best at each charge that the defect held. A relaxation stops, often at its first step in the second functional, once it is predicted to gain under 4 meV more in the first or 8 meV in the second, and that gain is counted. One that runs out of steps may have up to 50 meV left. The size correction (after Kumagai and Oba) uses a static permittivity of 11.8.", "VASP then ran HSE06 on five of the defect's structures and on the perfect cell, with the atoms held. Those are the states that were stable in r²SCAN or might become so, and the hybrid hasn't tested any other charge. The valence-band top is the perfect cell's highest level, moved by HSE06's own step from its k-point to the true top, and the gap of 1.7 eV is HSE06's by our DFT code. The step from the perfect cell's highest filled level to the valence-band top is 0.19 eV, by two HSE06 runs in our DFT code on r²SCAN's structures: the perfect supercell at its one k-point, and the crystal's own cell on a k-mesh. Having only one k-point shifts that level, usually downwards through the exact exchange, and counting the step from it cancels that error.", "As the Fermi level rises through the gap, the defect's charge goes from +1 to 0, then −1, then −2, then −3. (+1/0) lies 0.17 eV above the valence-band top and 1.54 eV below the conduction-band bottom. (0/−1) lies 1.01 eV above the valence-band top and 0.70 eV below the conduction-band bottom. (−1/−2) lies 1.12 eV above the valence-band top and 0.59 eV below the conduction-band bottom. (−2/−3) lies 1.58 eV above the valence-band top and 0.13 eV below the conduction-band bottom.", "Counting from the valence-band top, the study from r²SCAN's energies, in the same gap, has (+1/0) at 0.47 eV; (0/−1) at 0.92 eV; (−1/−2) at 1.35 eV.", "At a charge of +1, it has 4 Se at 2.53 to 2.80 Å, where In had 4 Se at 2.59 Å. At a charge of 0, with one unpaired electron and 58% of the atoms' spin on two Se, it has 3 Se at 2.51 to 2.72 Å, where In had 4 Se at 2.59 Å (of which 1 Se is now 3.21 Å away), and lies 0.7 Å off the site. At a charge of −1, it has 2 Cu at 2.33 to 2.71 Å and 2 Se at 2.40 to 2.78 Å, where In had 4 Se at 2.59 Å (of which 2 Se are now 3.05 to 3.37 Å away), and lies 1.1 Å off the site, and one Cu atom has moved 1.1 Å off its site. At a charge of −2, with one unpaired electron and 61% of the atoms' spin on two Se and one Cu, it has 2 Cu at 2.34 to 2.49 Å and 2 Se at 2.40 to 2.78 Å, where In had 4 Se at 2.59 Å (of which 2 Se are now 3.33 to 3.37 Å away), and lies 1.3 Å off the site, and one Cu atom has moved 1.0 Å towards the defect's site. At a charge of −3, it has 1 Se at 2.37 Å and 2 Cu at 2.39 to 2.44 Å, where In had 4 Se at 2.59 Å (of which 3 Se are now 2.94 to 3.54 Å away), and lies 1.7 Å off the site, and one Se atom has moved 1.1 Å away from the defect's site.", "That near the conduction-band bottom, and at so high a charge, (−2/−3) may not lie in the gap at all, given the error of the correction for the cell's size.", "The charge −1 is stable by only 0.06 eV, which is within this method's error, so it may not be stable at all."]}, "run_times": {"this_property": ["Our DFT code, r²SCAN single point (8 atoms, 4×4×4 k-mesh): 8 s on 4 vCPUs (AMD EPYC).", "Our DFT code, HSE06 single point with band energies (8 atoms, 5×5×5 k-mesh, bands at 2 k-points): 72 s on 16 vCPUs (AMD EPYC).", "Our DFT code, r²SCAN single point with band energies (8 atoms, 128 k-points, bands at 4 k-points): 11 s on 4 vCPUs (AMD EPYC).", "Our DFT code, r²SCAN DFPT Γ-point phonons, permittivity and Born charges with their ground state (8 atoms, 128 k-points, 432-point k-mesh for the density and further k-points of its own for the field's response): 2.2 min on 16 vCPUs (AMD EPYC).", "pydefect, finite-size charge corrections, 33 runs: 2 to 4 s each on 4 vCPUs, summing to 84 s.", "Our DFT code, HSE06 single point of the perfect supercell for the step to the valence-band top (48 atoms, 1 k-point): 36 s on 16 vCPUs (Intel Xeon).", "Our DFT code, HSE06 single point with band edges for the step to the valence-band top (8 atoms, 125 k-points): 37 s on 16 vCPUs (Intel Xeon).", "Its runs, timed or not, include those on the perfect crystal, and the semilocal search for the defect's structures."]}}